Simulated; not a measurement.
{"formula": "Y4PtZn2Al", "space_group": "R-3m", "property": "optical response and colour of a metal", "method": {"name": "r²SCAN", "program": "dft", "known_error": "In our tests on 21 metals, its reflectance near 633 nm missed the measured one by 4 percentage points in the median, but by 19 to 28 in copper, TiN and AuAl₂, and in an earlier test by 38 in VN."}, "notes": ["The spectrum is that of independent particles, without local fields or spin–orbit coupling. The free electrons' damping isn't calculated, but taken as 0.1 eV. The transitions between bands are smeared by 0.1 eV, and their lifetimes, which would smooth peaks and dips, are left out.", "A reflectance is a flat surface's at normal incidence, and the colour is that of its mirror reflection in daylight. They and ε are means over polarisations. The film is free-standing and has that mean ε, and the sunlight is AM1.5G. The sphere is far smaller than the wavelength, and a value for a range is a mean over photon energy.", "The lowest plasmon is taken as the first energy at which ε₁ rises through zero with an ε₂ under 2, or under 5 if that zero is sharp. The strongest peak of energy loss can lie far higher. Over 8 eV ε₁ often grazes zero, so the plasmon can be many eV wide, and another zero could have counted. Its energy hasn't been tested against measurement."], "structure": {"cell": {"a": 5.026, "c": 24.531}, "sites": [["Y", "6c", 0, 0, 0.12], ["Y", "6c", 0, 0, 0.3709], ["Pt", "3a", 0, 0, 0], ["Zn", "6c", 0, 0, 0.2431], ["Al", "3b", 0, 0, 0.5]], "relaxed_in": "r²SCAN", "starting_structure": "a calculated one from the Alexandria database"}, "values": {"unscreened_plasma_energy_of_free_electrons_eV": 3.58, "least_unscreened_plasma_energy_over_polarisations_eV": 3.51, "polarisation_of_plasmon_and_onset": "none, as they are those of the mean ε", "lowest_plasmon_eV": 12.87, "interband_onset_eV": null, "reflectance_percent": {"450 nm": 50, "550 nm": 48, "633 nm": 50, "650 nm": 50}, "permittivity_at_633_nm": {"ε1": 0.79, "ε2": 16}, "interband_ε2": {"0.5 eV": 65, "0.75 eV": 40, "1 eV": 22, "1.25 eV": 19, "1.5 eV": 20, "2 eV": 16, "3 eV": 14, "5 eV": 6.4}, "colour_CIELAB": {"L*": 75, "a*": 1, "b*": -1, "C*": 2}, "sunlight_absorbed_by_an_opaque_piece_percent": 45, "daylight_through_a_10_nm_film_percent": 28, "width_of_hyperbolic_range_eV": 0.0, "absorption_of_a_small_sphere_in_water_um2_per_um3": {"400 to 700 nm": 16, "700 to 1350 nm": 6.9}, "mean_interband_ε2_from_800_to_2500_nm": 30}, "ground_state": {"method": "r²SCAN", "program": "dft", "energy_above_hull_meV_per_atom": 24, "magnetic_order": "none"}, "notes_on_the_results": {"notes": ["The free electrons' plasma energy is 3.58 eV (3.6 across c and 3.5 along c). The mean ε₁ first rises through zero at 1.28 eV, but with an ε₂ of 19 that is too damped to count as a plasmon. The lowest zero that is sharp, or has little loss, is the plasmon at 12.87 eV.", "The mean ε₂ of the transitions between bands is already over 1 at 0.3 eV, the lowest energy that is looked at, so no onset is given. A clear window, in which it stays under 1 just above the plasmon, is looked for only where the plasmon lies under 5 eV.", "At 633 nm, by axis, ε is 1.4 + 17i across c and −0.49 + 14i along c.", "The absorption of a small sphere of it in water has no strong, clear peak between 0.5 and 5 eV, but rises to 78 μm² per μm³ by 5 eV. The sphere's plasmon needs ε₁ near −3.5 and a small ε₂.", "From 1.28 eV to 1.98 eV, ε₁ is negative for one polarisation and positive for another, and that is the widest of several such stretches. But to count as hyperbolic it has to be larger in size than ε₂ in both, and no such range is 0.05 eV wide. Within that stretch it comes nearest at 1.57 eV, where ε is 2.8 + 19i across c and −3.1 + 22i along c."]}, "run_times": {"this_property": ["r²SCAN single point with independent-particle optics (8 atoms, 392 k-points, 122 bands, k·p interpolation between the k-points): 68 s on 4 vCPUs (AMD EPYC)."]}}